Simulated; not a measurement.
{"series": "Pb through openings in monolayer 1H-MoS₂", "what_changes": "the opening", "about": "These values are gathered from the members' own records, and the series may have further members that aren't given here. A pair of members is compared in the methods that have both. The methods disagree on it if two put it in opposite orders, each by more than any stated margin, and it's otherwise too close to tell if one is within that margin. Signs are counted likewise. A percentage is null where the mean size is within the margin. Agreement between methods doesn't show that they're right.", "quantities": [{"quantity": "the barrier for one neutral atom to pass through, from where it lands on the upper face (0 where it falls into the opening; a low one can hide a deep trap, as it leaves out the energy to get away), in eV", "methods_and_checks": ["Plane-wave PAW DFT in our DFT code, on a neutral, free-standing sheet. r²SCAN+rVV10 (in TaS₂ and NbS₂, rev-vdW-DF2) relaxed the minima and paths, which the learned potential PET-MAD-S 1.6 proposed, and the other functionals are single points at its structures. The barriers are unchecked, as we found no measured one for a metal's passage through a known opening. Against related measurements, mostly on supported sheets or bulk crystals, r²SCAN+rVV10 missed two of our marks. Taking a top under the free atom's energy plus 0.3 eV as passable, it gave 4 of 5 reported outcomes (3 of them inferred with DFT's help), but not the only one that was blocked, Au at bilayer silica. For K on graphene it gave a binding 46% (0.46 eV) stronger, and a height just over 7% lower, than those on graphite, against marks of 25% and 7%. It met our marks on 6 bond lengths in graphene's holes (1.2% off on average; 4 are EXAFS fits of N-doped carbon powders) and on adatoms' sites and magnetism (5 of 6 right, but not Co's site). The search can miss a lower path or minimum. A second one, with other random starts and twice the effort, moved 5 of 58 random cases' barriers by over 0.1 eV: one down by 0.4 eV (53%), and four up by 8 to 14%. Another learned potential led DFT to a barrier over 0.1 eV lower in 2 of 27 (by 4 to 5%), and to such a deeper minimum in 1 of 28 (by 7% of its binding). Cells about twice as large moved 10 barriers by 0.05 eV on average (1.5% of their mean, but 45% of the smallest), and their binding energies by up to 7%, though the cases that depend most on the k-mesh weren't among them. In 4 cases VASP, on the same structures, differed by up to 0.02 eV in the barrier (at most 8%) and up to 0.13 eV in the binding energy (29% of that one)."], "members": [{"member": "Nb in place of one Mo", "r²SCAN+rVV10": 7.87, "HSE06+rVV10": 7.05, "rev-vdW-DF2": 7.84, "RPBE": 8.36}, {"member": "O in place of both S atoms of one column", "note": "In r²SCAN+rVV10 the cell's moment is 2 μB at the upper landing and 0 at the top, so the barrier assumes that the spin changes freely on the way.", "r²SCAN+rVV10": 6.91, "HSE06+rVV10": 5.84, "rev-vdW-DF2": 6.89, "RPBE": 7.36}, {"member": "O in place of one S of the upper face", "note": "In r²SCAN+rVV10 the cell's moment is 2 μB at the upper landing and 0 at the top, so the barrier assumes that the spin changes freely on the way.", "r²SCAN+rVV10": 7.02, "HSE06+rVV10": 6.01, "rev-vdW-DF2": 7.01, "RPBE": 7.44}, {"member": "Re in place of one Mo", "note": "In r²SCAN+rVV10 the cell's moment is 3 μB at the upper landing and 1 at the top, so the barrier assumes that the spin changes freely on the way.", "r²SCAN+rVV10": 6.3, "HSE06+rVV10": 5.44, "rev-vdW-DF2": 6.27, "RPBE": 6.82}, {"member": "a 21.8° tilt boundary of pentagons and heptagons, with Mo–Mo bonds", "r²SCAN+rVV10": 4.51, "HSE06+rVV10": 4.13, "rev-vdW-DF2": 4.44, "RPBE": 4.81}, {"member": "a 21.8° tilt boundary of pentagons and heptagons, with S–S bonds", "r²SCAN+rVV10": 2.98, "HSE06+rVV10": 2.59, "rev-vdW-DF2": 2.89, "RPBE": 3.38}, {"member": "no defect", "note": "In r²SCAN+rVV10 the cell's moment is 2 μB at the upper landing and 0 at the top, so the barrier assumes that the spin changes freely on the way.", "r²SCAN+rVV10": 7.11, "HSE06+rVV10": 6.46, "rev-vdW-DF2": 6.93, "RPBE": 7.41}, {"member": "one Mo vacancy", "note": "In r²SCAN+rVV10 the cell's moment is 0 μB at the upper landing and 2 at the top, so the barrier assumes that the spin changes freely on the way. In r²SCAN+rVV10 the opening holds the atom 3.0 eV more tightly than the perfect sheet does, so getting away costs more than passing.", "r²SCAN+rVV10": 1.29, "HSE06+rVV10": 1.04, "rev-vdW-DF2": 1.23, "RPBE": 1.43}, {"member": "one S vacancy in the upper face", "note": "In r²SCAN+rVV10 the cell's moment is 2 μB at the upper landing and 0 at the top, so the barrier assumes that the spin changes freely on the way.", "r²SCAN+rVV10": 7.94, "HSE06+rVV10": 7.71, "rev-vdW-DF2": 7.64, "RPBE": 7.72}, {"member": "two S vacancies, one in each face and as close as they can be", "r²SCAN+rVV10": 4.55, "HSE06+rVV10": 3.9, "rev-vdW-DF2": 4.58, "RPBE": 4.98}, {"member": "two neighbouring S vacancies in the upper face", "note": "In r²SCAN+rVV10 the cell's moment is 2 μB at the upper landing and 0 at the top, so the barrier assumes that the spin changes freely on the way.", "r²SCAN+rVV10": 6.33, "HSE06+rVV10": 6.31, "rev-vdW-DF2": 6.17, "RPBE": 6.24}, {"member": "a vacancy of one Mo and three of its S neighbours (cut from the upper face)", "note": "In r²SCAN+rVV10 the opening holds the atom 2.2 eV more tightly than the perfect sheet does, so getting away costs more than passing.", "r²SCAN+rVV10": 1.61, "HSE06+rVV10": 1.41, "rev-vdW-DF2": 1.55, "RPBE": 1.63}, {"member": "two neighbouring empty S columns", "r²SCAN+rVV10": 3.41, "HSE06+rVV10": 2.69, "rev-vdW-DF2": 3.48, "RPBE": 3.95}, {"member": "three empty S columns about one ring", "note": "In r²SCAN+rVV10 the opening holds the atom 3.4 eV more tightly than the perfect sheet does, so getting away costs more than passing.", "r²SCAN+rVV10": 2.74, "HSE06+rVV10": 1.87, "rev-vdW-DF2": 2.91, "RPBE": 3.58}, {"member": "a vacancy of one Mo and all its six S neighbours", "note": "From above the atom relaxes as far as it does from below, so no barrier was found on the way in. What holds it back is the depth of its minimum. In r²SCAN+rVV10 the opening holds the atom 5.7 eV more tightly than the perfect sheet does, so getting away costs more than passing. ", "r²SCAN+rVV10": 0.0}], "agreement": {"margin": 0.1, "all methods": {"on_each_member's_sign": {"agree": 14, "disagree": 0}, "on_each_pair's_order": {"agree": 81, "disagree": 6, "too_close_to_tell": 4}}, "HSE06+rVV10 against r²SCAN+rVV10": {"on_each_member's_sign": {"agree": 14, "disagree": 0}, "on_each_pair's_order": {"agree": 84, "disagree": 2, "too_close_to_tell": 5}, "mean_difference": -0.58, "mean_absolute_difference_as_percent_of_the_mean_size": 11.5, "mean_absolute_difference_in_changes_between_members_as_percent_of_their_mean_size": 14.4}, "rev-vdW-DF2 against r²SCAN+rVV10": {"on_each_member's_sign": {"agree": 14, "disagree": 0}, "on_each_pair's_order": {"agree": 85, "disagree": 0, "too_close_to_tell": 6}, "mean_difference": -0.0529, "mean_absolute_difference_as_percent_of_the_mean_size": 1.8, "mean_absolute_difference_in_changes_between_members_as_percent_of_their_mean_size": 4.6}, "RPBE against r²SCAN+rVV10": {"on_each_member's_sign": {"agree": 14, "disagree": 0}, "on_each_pair's_order": {"agree": 84, "disagree": 1, "too_close_to_tell": 6}, "mean_difference": 0.324, "mean_absolute_difference_as_percent_of_the_mean_size": 7.3, "mean_absolute_difference_in_changes_between_members_as_percent_of_their_mean_size": 11.6}}}, {"quantity": "the atom's binding energy in the deepest minimum that was found at the opening with the sheet's atoms in their places, from the free atom (positive where it binds), in eV", "methods_and_checks": ["Plane-wave PAW DFT in our DFT code, on a neutral, free-standing sheet. r²SCAN+rVV10 (in TaS₂ and NbS₂, rev-vdW-DF2) relaxed the minima and paths, which the learned potential PET-MAD-S 1.6 proposed, and the other functionals are single points at its structures. The barriers are unchecked, as we found no measured one for a metal's passage through a known opening. Against related measurements, mostly on supported sheets or bulk crystals, r²SCAN+rVV10 missed two of our marks. Taking a top under the free atom's energy plus 0.3 eV as passable, it gave 4 of 5 reported outcomes (3 of them inferred with DFT's help), but not the only one that was blocked, Au at bilayer silica. For K on graphene it gave a binding 46% (0.46 eV) stronger, and a height just over 7% lower, than those on graphite, against marks of 25% and 7%. It met our marks on 6 bond lengths in graphene's holes (1.2% off on average; 4 are EXAFS fits of N-doped carbon powders) and on adatoms' sites and magnetism (5 of 6 right, but not Co's site). The search can miss a lower path or minimum. A second one, with other random starts and twice the effort, moved 5 of 58 random cases' barriers by over 0.1 eV: one down by 0.4 eV (53%), and four up by 8 to 14%. Another learned potential led DFT to a barrier over 0.1 eV lower in 2 of 27 (by 4 to 5%), and to such a deeper minimum in 1 of 28 (by 7% of its binding). Cells about twice as large moved 10 barriers by 0.05 eV on average (1.5% of their mean, but 45% of the smallest), and their binding energies by up to 7%, though the cases that depend most on the k-mesh weren't among them. In 4 cases VASP, on the same structures, differed by up to 0.02 eV in the barrier (at most 8%) and up to 0.13 eV in the binding energy (29% of that one)."], "members": [{"member": "Nb in place of one Mo", "r²SCAN+rVV10": 2.61, "HSE06+rVV10": 2.82, "rev-vdW-DF2": 2.62, "RPBE": 1.97}, {"member": "O in place of both S atoms of one column", "r²SCAN+rVV10": 1.32, "HSE06+rVV10": 1.28, "rev-vdW-DF2": 1.36, "RPBE": 0.6}, {"member": "O in place of one S of the upper face", "r²SCAN+rVV10": 1.31, "HSE06+rVV10": 1.27, "rev-vdW-DF2": 1.37, "RPBE": 0.58}, {"member": "Re in place of one Mo", "r²SCAN+rVV10": 1.14, "HSE06+rVV10": 1.13, "rev-vdW-DF2": 1.2, "RPBE": 0.62}, {"member": "a 21.8° tilt boundary of pentagons and heptagons, with Mo–Mo bonds", "r²SCAN+rVV10": 3.49, "HSE06+rVV10": 3.95, "rev-vdW-DF2": 3.35, "RPBE": 2.52}, {"member": "a 21.8° tilt boundary of pentagons and heptagons, with S–S bonds", "r²SCAN+rVV10": 2.42, "HSE06+rVV10": 2.7, "rev-vdW-DF2": 2.42, "RPBE": 1.62}, {"member": "no defect", "r²SCAN+rVV10": 1.11, "HSE06+rVV10": 1.11, "rev-vdW-DF2": 1.16, "RPBE": 0.59}, {"member": "one Mo vacancy", "r²SCAN+rVV10": 4.07, "HSE06+rVV10": 4.56, "rev-vdW-DF2": 3.86, "RPBE": 3.1}, {"member": "one S vacancy in the upper face", "r²SCAN+rVV10": 3.39, "HSE06+rVV10": 3.78, "rev-vdW-DF2": 3.27, "RPBE": 2.41}, {"member": "two S vacancies, one in each face and as close as they can be", "r²SCAN+rVV10": 3.05, "HSE06+rVV10": 3.4, "rev-vdW-DF2": 3.05, "RPBE": 2.17}, {"member": "two neighbouring S vacancies in the upper face", "r²SCAN+rVV10": 3.34, "HSE06+rVV10": 3.74, "rev-vdW-DF2": 3.26, "RPBE": 2.41}, {"member": "a vacancy of one Mo and three of its S neighbours (cut from the upper face)", "r²SCAN+rVV10": 3.3, "HSE06+rVV10": 3.41, "rev-vdW-DF2": 3.35, "RPBE": 2.55}, {"member": "two neighbouring empty S columns", "r²SCAN+rVV10": 3.51, "HSE06+rVV10": 3.91, "rev-vdW-DF2": 3.47, "RPBE": 2.61}, {"member": "three empty S columns about one ring", "r²SCAN+rVV10": 4.46, "HSE06+rVV10": 4.55, "rev-vdW-DF2": 4.65, "RPBE": 3.85}, {"member": "a vacancy of one Mo and all its six S neighbours", "r²SCAN+rVV10": 6.85, "HSE06+rVV10": 7.14, "rev-vdW-DF2": 6.88, "RPBE": 5.91}], "agreement": {"margin": 0.1, "all methods": {"on_each_member's_sign": {"agree": 15, "disagree": 0}, "on_each_pair's_order": {"agree": 89, "disagree": 2, "too_close_to_tell": 14}}, "HSE06+rVV10 against r²SCAN+rVV10": {"on_each_member's_sign": {"agree": 15, "disagree": 0}, "on_each_pair's_order": {"agree": 96, "disagree": 0, "too_close_to_tell": 9}, "mean_difference": 0.225, "mean_absolute_difference_as_percent_of_the_mean_size": 7.8, "mean_absolute_difference_in_changes_between_members_as_percent_of_their_mean_size": 13.5}, "rev-vdW-DF2 against r²SCAN+rVV10": {"on_each_member's_sign": {"agree": 15, "disagree": 0}, "on_each_pair's_order": {"agree": 96, "disagree": 0, "too_close_to_tell": 9}, "mean_difference": -0.00667, "mean_absolute_difference_as_percent_of_the_mean_size": 2.4, "mean_absolute_difference_in_changes_between_members_as_percent_of_their_mean_size": 6.6}, "RPBE against r²SCAN+rVV10": {"on_each_member's_sign": {"agree": 15, "disagree": 0}, "on_each_pair's_order": {"agree": 92, "disagree": 0, "too_close_to_tell": 13}, "mean_difference": -0.791, "mean_absolute_difference_as_percent_of_the_mean_size": 26.1, "mean_absolute_difference_in_changes_between_members_as_percent_of_their_mean_size": 11.4}}}]}